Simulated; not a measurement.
{"formula": "NiRh4Ge2", "space_group": "R-3m", "property": "relaxed structure and formation energy", "method": {"name": "r²SCAN", "program": "dft", "known_error": "On magnetic metals in our tests, it missed measured formation enthalpies by 0.08 eV per atom and volumes by 2% on average. Its competing phases and elements may have used one too. Put on one zero, their energies agreed within 0.13 meV per atom in nine of ten, but about one magnetic run in fifty ended in another state."}, "notes": ["A learned potential took the relaxation's first steps, and DFT finished it. No distortion of lower symmetry was looked for, except any that an order of spins or orbitals brings, so the crystal may be unstable against one.", "The hull is built from a list of measured and predicted phases of these elements, in the same method. Most of those were relaxed by a learned potential and then loosely by DFT, which in a few left the potential's cell as it was.", "In our tests the cohesive energies of 22 transition metals missed by 0.4 eV per atom on average, and a compound carries its elements' errors in proportion.", "The states at the Fermi level are averaged over about 0.1 eV.", "A label such as Rh1 counts that element's sites, in the structure's order.", "The formation energy is relative to ferromagnetic fcc Ni, fcc Rh and diamond Ge.", "Our list of phases has no other structure of this formula, so none was compared.", "r²SCAN can give a metal moments that are too large, or that the real one lacks, and can choose the wrong order."], "structure": {"cell": {"a": 4.116, "c": 20.219}, "sites": [["Ni", "3a", 0, 0, 0], ["Rh", "6c", 0, 0, 0.1244], ["Rh", "6c", 0, 0, 0.3735], ["Ge", "6c", 0, 0, 0.2463]], "relaxed_in": "r²SCAN", "before_relaxation": {"source": "a calculated one from the Alexandria database", "space_group": "R-3m", "cell": {"a": 4.16, "c": 20.428}, "sites": [["Ni", "3a", 0, 0, 0], ["Rh", "6c", 0, 0, 0.1248], ["Rh", "6c", 0, 0, 0.3743], ["Ge", "6c", 0, 0, 0.247]]}}, "values": {"formation_energy_eV_per_atom": -0.397, "energy_above_hull_meV_per_atom": 5, "cohesive_energy_eV_per_atom": 5.28, "band_gap_eV": 0.0, "states_at_fermi_level_per_eV_per_atom": 0.47, "unenhanced_sommerfeld_coefficient_mJ_per_K2_per_mol_of_atoms": 1.11, "density_g_per_cm3": 10.34, "volume_Å3_per_atom": 14.13, "magnetic_order": "ferromagnetic", "kind_of_order_is_decided_in_this_method": true, "net_moment_μB_per_formula_unit": 1.66, "dimensions_of_bonding": 3, "is_polar": false, "nearest_neighbours_Å": {"Rh–Ge": 2.46, "Ni–Rh": 2.51}, "neighbours": {"Ni": "8 Rh at 2.51 Å and 6 Ge at 2.96 Å", "Rh1": "4 Ge (1 at 2.46 and 3 at 2.49 Å), 1 Ni at 2.51 Å and 6 Rh (3 at 2.92 and 3 at 2.93 Å)", "Rh2": "3 Ni at 2.51 Å, 4 Ge (3 at 2.56 and 1 at 2.57 Å) and 6 Rh (3 at 2.88 and 3 at 2.92 Å)", "Ge": "8 Rh at 2.46 to 2.57 Å and 3 Ni at 2.96 Å"}, "lowest_mixture_of_other_formulas": [{"formula": "Rh2Ge", "space_group": "Pnma", "share_of_atoms": 0.857, "formation_energy_eV_per_atom": -0.468, "structure_is_from": "the Materials Project"}, {"formula": "Ni", "share_of_atoms": 0.143}], "energy_above_that_mixture_meV_per_atom": 5}, "notes_on_the_results": {"notes": ["The relaxed crystal is itself among the listed phases, one from Alexandria."]}, "run_times": {"relaxation_and_ground_state": ["The learned potential PET-OMat, first guess at the structure, which DFT may not use (7 atoms): 10 s on 4 vCPUs (AMD EPYC).", "r²SCAN single point, 8 runs: from 9 s (7 atoms, 392 k-points, light settings) to 29 s (7 atoms, 864 k-points, spin-polarised) on 4 vCPUs (AMD EPYC), summing to 2.0 min.", "r²SCAN single point, 8 runs (spin-polarised): from 12 s (14 atoms, 196 k-points, light settings) to 43 s (28 atoms, 400 k-points) on 16 vCPUs (AMD EPYC), summing to 3.0 min.", "r²SCAN relaxation, 3 runs (spin-polarised): from 14 s (14 atoms, 256 k-points, 4 steps) to 28 s (28 atoms, 121 k-points, 4 steps) on 16 vCPUs (AMD EPYC), summing to 57 s.", "r²SCAN single point with band energies (7 atoms, 1,600 k-points, bands at 213 k-points, spin-polarised): 27 s on 16 vCPUs (AMD EPYC).", "Together these used 80 vCPU-minutes."]}}